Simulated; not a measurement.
{"material": "rock-salt BeO, stress-free", "wanted": "its permittivity, soft modes and gap, as a capacitor's dielectric", "series": ["rock-salt MO, stress-free: M changes"], "method": "Plane-wave PAW DFT in VASP 6.6.1 (a patched build, r10), at 0 K and without spin, in a neutral periodic cell, Be₈O₈. It has a cutoff of 600 eV, mostly the GW potentials, a correction for Pulay stress, and 32 k-points, moved a quarter of a step off Γ. The learned potential PET-MAD searched for distortions from 35 shaken starts, and PBEsol relaxed its lowest minimum. Each functional relaxed the atoms and the lattice itself, and went on downhill wherever a vibration at Γ was unstable, alone or with a strain, whose stiffness was taken from the learned potential. So only distortions with this cell's period were tried. PBEsol then relaxed the cell again from the forms into which a field of 1 MV/cm, in any functional, had switched it while storing under a quarter of its work, and from the lowest minimum of at least eight more searches, each four times as long as the first and from another seed. The forms that the field gave in r²SCAN+rVV10 were also relaxed in their own functional. None ended in another form of this phase that was clearly lower. Lower forms may remain. Force constants are by central differences: along all 45 directions in PBEsol, and along the soft and polar ones (3 in r²SCAN+rVV10 and 3 in the LDA) in the others, with PBEsol's between the rest. Optical permittivities and Born charges are by perturbation theory, which VASP doesn't have for meta-GGAs. So each permittivity that is labelled r²SCAN+rVV10 has that functional's structure and forces, but PBEsol's optical part and Born charges on that structure. For fields of 1 MV/cm, the atoms are relaxed at fixed strain under the field's forces on their zero-field Born charges, with the symmetry that the field leaves. Gaps are on a finer mesh through Γ. A hybrid's is for the r²SCAN+rVV10 structure, as PBEsol's gap there plus the hybrid's change from it on a coarse mesh. The dielectric-dependent hybrid is PBE0 with its share of exact exchange set to 1 over PBEsol's mean optical permittivity there. G₀W₀'s gap is likewise PBEsol's plus its change, from PBEsol's orbitals in the primitive cell, with full-frequency screening and the basis extrapolated from cutoffs of 250 and 400 eV.", "definitions": "Permittivities are relative and at fixed strain, for one domain with classical ions at 0 K, and have no part from moving walls, hopping defects or carriers. a, b and c are the conventional axes of the ideal rock-salt structure, as this cell deforms them. Where it shears them, values along a, b and c are along the three perpendicular directions that lie nearest to them. A mean is a third of the trace. A numerical range is for every force constant being 0.1 eV/Å² stiffer or softer, and a permittivity is given as over a value where a direction that carries a dipole is too flat to resolve. The permittivity between two fields is the change in electric displacement over the change in field, each applied to the relaxed cell. An axis's soft mode is the lowest transverse vibration that gives at least a tenth of the ions' permittivity along it, or else the one that gives most. Where several give about a tenth, a slight change in the forces can change which that is. A negative frequency is an imaginary one. A polar distortion is one that allows a polarisation which the ions on their ideal sites wouldn't, and may be only a dopant's off-centring. Shifts are from the nearest ideal sites, less the anions' mean shift. Their polarisation has no part from the electrons, and includes that of the atoms that move around a dopant or vacancy, which isn't ferroelectricity. Space groups hold within 0.012 Å, and coordinations are Hoppe's effective ones. A cell's framework is the bonds of the cations on Be's sites, up to 1.3 times each one's mean length. The cell counts as its phase while it keeps most of the ideal framework's bonds, gains few others, and keeps roughly its shape, so it may be tilted, distorted, or rebuilt around a dopant.", "known_errors": ["Against measurements, where the first method is judged by marks that were set beforehand. In these checks alone, a cell with any polar distortion counts as having a 1/ε of 0, since none of the measured crystals is ferroelectric.", "1/ε of rock-salt oxides at room temperature, in r²SCAN+rVV10, PBEsol and the LDA: 4 values are off by a mean 20%, 32% and 29%, or with signs −18%, −32% and −27% (mark 20%). That passes.", "1/ε between undoped oxides or their axes, in r²SCAN+rVV10, PBEsol and the LDA: 20 changes are off by 23%, 24% and 26% of their mean size (mark 50%); the sign is right in 20, 20 and 20 of 20 (mark 80%). That passes. Scored again afterwards, with each polar cell's own permittivity: 20 changes are off by 24%, 26% and 26% of their mean size; the sign is right in 20, 19 and 20 of 20.", "The permittivity in a field has no check against measurements for such oxides.", "Undoped oxides' soft modes at room temperature, in r²SCAN+rVV10, PBEsol and the LDA: 11 values are off by a mean 17%, 27% and 15%, or with signs −14%, −27% and −9% (mark 15%). That misses.", "Undoped oxides' lattice constants at room temperature, in r²SCAN+rVV10, PBEsol and the LDA: 12 values are off by a mean 0.2%, 0.3% and 1.2%, or with signs −0.2%, −0.3% and −1.2% (mark 0.5%). That passes.", "Undoped oxides' optical permittivity, which for the first method is PBEsol's on its structure, in r²SCAN+rVV10, PBEsol and the LDA: 7 values are off by a mean 15%, 16% and 15%, or with signs 15%, 16% and 15% (mark 10%). That misses.", "Undoped oxides' gaps, mostly optical ones, in HSE06, the dielectric-dependent hybrid, r²SCAN+rVV10, PBEsol and the LDA: 18 values are off by a mean 8%, 6%, 29%, 42% and 40%, or with signs −2.6%, 3.0%, −29%, −42% and −40% (mark 10%); 11 changes are off by 38%, 20%, 38%, 48% and 43% of their mean size (mark 50%); the sign is right in 10, 11, 10, 9 and 10 of 11 (mark 80%). That passes.", "A finer k-mesh moved a soft mode's force constant by up to 0.1 eV/Å² in rutile, anatase and SrTiO₃, which is about 3% of a permittivity of 100, and 30% of one of 1,000. Equivalent axes can differ by as much. Four cases were repeated whole on finer meshes, which moved their gaps by under 1%.", "In the first 63 repeats in Quantum ESPRESSO, with other potentials, PBEsol's 1/ε differed by a median 3%. Soft crystals differed more: KTaO₃'s permittivity was about 330 here and 2,500 there, and BaO's 109 and 75.", "The learned potential slightly favours polar forms. Of the first 135 cells that were searched again from another seed, two ended lower, by 1 and 4 meV per formula unit. "], "doubts": ["Some of these results are doubtful; see the notes after them."], "static_permittivity_along_a_b_c": {"PBEsol": [214, 214, 214], "LDA": [232, 232, 232]}, "mean_static_permittivity": {"PBEsol": 214, "LDA": 232}, "optical_permittivity_along_a_b_c": {"PBEsol on the r²SCAN+rVV10 structure": [3.71, 3.71, 3.71], "PBEsol": [3.71, 3.71, 3.71], "LDA": [3.66, 3.66, 3.66]}, "along c (the most polarisable axis in PBEsol)": {"static_permittivity's_numerical_range": {"PBEsol": [188, 248], "LDA": [202, 271]}, "permittivity_between_fields_of_±1_MV_per_cm": {"PBEsol": 162, "LDA": 167}, "polarisation_gained_in_each_field_uC_per_cm2": {"PBEsol": [14.22, 14.22], "LDA": [14.72, 14.72]}, "energy_stored_in_each_field_J_per_cm3": {"PBEsol": [6.22, 6.22], "LDA": [6.34, 6.34]}}, "soft_mode_along_a_b_c_per_cm": {"PBEsol": [130, 130, 130], "LDA": [126, 126, 126]}, "its_share_of_the_ions'_permittivity": {"PBEsol": [1.0, 1.0, 1.0], "LDA": [1.0, 1.0, 1.0]}, "the_cell's_lowest_and_highest_optical_vibration_per_cm": {"PBEsol": [130, 952]}, "gap_eV": {"r²SCAN+rVV10": 9.44, "PBEsol": 8.23, "LDA": 8.47, "HSE06": 10.31, "dielectric-dependent hybrid": 11.31, "G₀W₀": 11.27}, "dielectric-dependent_hybrid's_share_of_exact_exchange": 0.27, "no_value": {"r²SCAN+rVV10": "It's a saddle, from which it falls by 116.5 meV per formula unit into another structure, so nothing is given in which the ions move."}, "space_group": {"r²SCAN+rVV10": "Fm-3m", "PBEsol": "Fm-3m", "LDA": "Fm-3m"}, "a_b_c_A": {"r²SCAN+rVV10": [3.62, 3.62, 3.62], "PBEsol": [3.624, 3.624, 3.624], "LDA": [3.59, 3.59, 3.59]}, "angles_deg": {"r²SCAN+rVV10": [90.0, 90.0, 90.0], "PBEsol": [90.0, 90.0, 90.0], "LDA": [90.0, 90.0, 90.0]}, "volume_per_formula_unit_A3": {"r²SCAN+rVV10": 11.86, "PBEsol": 11.89, "LDA": 11.57}, "mean_polar_shift_of_Be_along_a_b_c_A": {"r²SCAN+rVV10": [0.0, 0.0, 0.0], "PBEsol": [0.0, 0.0, 0.0], "LDA": [0.0, 0.0, 0.0]}, "what_explains_them_in_r²SCAN+rVV10": {"by_element": {"Be": {"mean_bond_A": 1.81, "shortest_bond_A": 1.81, "coordination": 6.0, "largest_shift_A": 0.0, "mean_PBEsol_born_charge_along_a_b_c_e": [2.22, 2.22, 2.22]}, "O": {"largest_shift_A": 0.0, "mean_PBEsol_born_charge_along_a_b_c_e": [-2.22, -2.22, -2.22]}}, "framework's_bonds": {"ideal": 48, "lost": 0, "new": 0}, "valence_edge": {"over_the_mean_potential_at_the_oxygen_cores_eV": 122.19, "elements'_shares": {"O": 0.97}}, "conduction_edge": {"over_the_mean_potential_at_the_oxygen_cores_eV": 131.63, "elements'_shares": {"Be": 0.64, "O": 0.36}}}, "second_code": {"method": "PBEsol in Quantum ESPRESSO 7.5, with PseudoDojo's norm-conserving potentials at 100 Ry, on VASP's PBEsol structure and k-points. It has its own optical permittivity, Born charges and forces, with the ions free only along VASP's responses to fields. A negative inverse means that this structure is unstable there.", "1000_over_each_principal_static_permittivity": {"VASP": [4.7, 4.7, 4.7], "Quantum ESPRESSO": [1.7, 1.7, 1.7]}, "mean_optical_permittivity": {"VASP": 3.71, "Quantum ESPRESSO": 3.69}, "its_pressure_less_VASP's_GPa": -1.6}, "r²SCAN+rVV10_structure": {"cell_A": [[3.62, 3.62, 0.0], [3.62, 0.0, 3.62], [3.62, 0.0, -3.62]], "fractional_positions": {"Be": "0.0000 0.0000 0.5000; 0.0000 0.0000 0.0000; 0.0000 0.5000 0.0000; 0.5000 0.0000 0.0000; 0.5000 0.0000 0.5000; 0.0000 0.5000 0.5000; 0.5000 0.5000 0.0000; 0.5000 0.5000 0.5000", "O": "0.0000 0.2500 0.2500; 0.5000 0.2500 0.7500; 0.0000 0.2500 0.7500; 0.5000 0.7500 0.2500; 0.0000 0.7500 0.7500; 0.5000 0.2500 0.2500; 0.0000 0.7500 0.2500; 0.5000 0.7500 0.7500"}}, "notes_on_the_results": {"doubts": ["From one start PBEsol relaxed the rock-salt cell into another structure, 86 meV per formula unit lower.", "From some starts the learned potential relaxed the rock-salt cell into another structure, which it put about 986 meV per formula unit lower, so that cell is probably only metastable.", "The two codes differ by over 25% on a principal 1/ε, since a mode so soft depends on the potentials."]}, "run_times": ["a search with the learned potential PET-MAD, 2 runs (8 to 16 atoms): 34 to 84 s each on 16 vCPUs (AMD EPYC).", "a search with the learned potential PET-MAD, 8 runs (16 atoms): 61 to 105 s each on 32 vCPUs (AMD EPYC, Intel Xeon).", "PBEsol permittivity and Born charges by perturbation theory in Quantum ESPRESSO (16 atoms): 197 s on 16 vCPUs (AMD EPYC).", "PBEsol forces on displaced atoms in Quantum ESPRESSO, 3 runs (16 atoms): 71 to 75 s each on 16 vCPUs (AMD EPYC, Intel Xeon).", "a relaxation with the learned potential PET-MAD (16 atoms): 37 s on 8 vCPUs (AMD EPYC)."]}